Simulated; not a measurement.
{"what": "The passage of one Zn atom through monolayer h-BN with a six-atom hole (one ring) whose 6 rim atoms each carry one H.", "series": ["Metals through monolayer h-BN with a six-atom hole (one ring) whose 6 rim atoms each carry one H (the metal changes)", "Zn through openings in monolayer h-BN (the opening changes)", "Zn through sheets with a six-atom hole (one ring) whose 6 rim atoms each carry one H (the sheet changes)"], "method": "Plane-wave PAW DFT in our DFT code, with a smooth cutoff about 510 eV, Gaussian smearing of 0.01 eV, a dipole correction and a search for lower electronic states at each minimum and top. Structures, and every value that names no other method, are from r²SCAN+rVV10 on Γ alone, at its own lattice constant. The values of HSE06+rVV10, rev-vdW-DF2, RPBE are single points at those structures, and not their own minima or saddles. HSE06's rVV10 has our DFT code's own fitted damping. RPBE has no dispersion. The periodic cell is neutral, with one guest, and the sheet free-standing, with no substrate, metal film or field. Energies are static, with no zero-point or thermal terms, and with collinear spin and no spin–orbit coupling.", "search": "The learned potential PET-MAD-S 1.6 proposed the structures: it dropped the atom on up to ten spots of each face (or of one, where they're alike) and put it at 16 random places in the sheet, all within 3.5 Å of the defect's middle, and relaxed 4 ways through, of which 1 had its minima relaxed in DFT. The minima and tops given here were then relaxed in r²SCAN+rVV10, with every atom free and the cell fixed, the tops by a climbing elastic band. The atom was also dropped into the widest channel in r²SCAN+rVV10 itself. The path is the lowest over all those hops, which may be joined through copies by symmetry. Hops that looked far lower than the highest weren't climbed. No path was tried on which the atom stays behind in place of one of the sheet's, so a lower route may exist.", "lab_check": "The barriers are unchecked, as we found no measured one for a metal's passage through a known opening. Against related measurements, mostly on supported sheets or bulk crystals, r²SCAN+rVV10 missed two of our marks. Taking a top under the free atom's energy plus 0.3 eV as passable, it gave 4 of 5 reported outcomes (3 of them inferred with DFT's help), but not the only one that was blocked, Au at bilayer silica. For K on graphene it gave a binding 46% (0.46 eV) stronger, and a height just over 7% lower, than those on graphite, against marks of 25% and 7%. It met our marks on 6 bond lengths in graphene's holes (1.2% off on average; 4 are EXAFS fits of N-doped carbon powders) and on adatoms' sites and magnetism (5 of 6 right, but not Co's site).", "known_errors": "The search can miss a lower path or minimum. A second one, with other random starts and twice the effort, moved 5 of 58 random cases' barriers by over 0.1 eV: one down by 0.4 eV (53%), and four up by 8 to 14%. Another learned potential led DFT to a barrier over 0.1 eV lower in 2 of 27 (by 4 to 5%), and to such a deeper minimum in 1 of 28 (by 7% of its binding). Cells about twice as large moved 10 barriers by 0.05 eV on average (1.5% of their mean, but 45% of the smallest), and their binding energies by up to 7%, though the cases that depend most on the k-mesh weren't among them. In 4 cases VASP, on the same structures, differed by up to 0.02 eV in the barrier (at most 8%) and up to 0.13 eV in the binding energy (29% of that one).", "definitions": "A minimum counts if the guest has pulled none of the sheet's atoms from its place and lies within 4.3 Å of the defect's axis, or else only where no other was found. A landing is the lowest such one that an atom dropped from that side relaxed into, which can lie within the sheet, or at which the proposed paths stopped at over 0.5 Å from the middle on that side, if the way from there has the same top. A barrier is the path's top over that landing, so it leaves out the energy to get away again afterwards. The binding energy is the free atom's and the empty sheet's, less that of the deepest minimum that counts, which needn't lie on the path. A height is over the sheet's middle plane, as that lies about the atom. The solid metal is hcp Zn.", "empty_sheet": {"cell": "B33N33H6", "unstrained_lattice_constant_A": 2.499, "faces_are_alike": true, "widest_straight_channel_radius_to_the_nuclei_A": 1.73, "buckling_A": 0.03, "cell_moment_muB": {"r²SCAN+rVV10": 0.0, "HSE06+rVV10": 0.0, "rev-vdW-DF2": 0.0, "RPBE": 0.0}, "highest_filled_and_lowest_empty_level_from_the_upper_vacuum_eV": {"r²SCAN+rVV10": [-6.09, -1.19], "HSE06+rVV10": [-6.64, -1.07]}, "about": "This is the lowest form that was found from starts near the plain cut. One whose atoms have hopped to other sites could be lower.", "largest_move_as_the_opening_relaxed_A": 0.18}, "free_atom_moment_muB": {"r²SCAN+rVV10": 0.0, "HSE06+rVV10": 0.0, "rev-vdW-DF2": 0.0, "RPBE": 0.0}, "energies": {"barrier_from_above_eV": {"r²SCAN+rVV10": 1.47, "HSE06+rVV10": 1.67, "rev-vdW-DF2": 1.5, "RPBE": 1.55}, "binding_energy_eV": {"r²SCAN+rVV10": 0.16, "HSE06+rVV10": 0.15, "rev-vdW-DF2": 0.11, "RPBE": -0.12}, "top_over_the_free_atom_eV": {"r²SCAN+rVV10": 1.32, "HSE06+rVV10": 1.52, "rev-vdW-DF2": 1.39, "RPBE": 1.66}, "deepest_minimum_over_the_solid_metal_eV": {"r²SCAN+rVV10": 1.53}, "top_over_the_solid_metal_eV": {"r²SCAN+rVV10": 3.0}, "deepest_minimum_over_an_adatom_on_the_perfect_sheet_eV": {"r²SCAN+rVV10": -0.02, "HSE06+rVV10": -0.01, "rev-vdW-DF2": 0.01, "RPBE": 0.02}, "top_over_an_adatom_on_the_perfect_sheet_eV": {"r²SCAN+rVV10": 1.46, "HSE06+rVV10": 1.66, "rev-vdW-DF2": 1.51, "RPBE": 1.56}}, "agreement": {"barrier_from_above": "The 4 functionals span 0.20 eV (14% of r²SCAN+rVV10's value), and agree on the sign.", "binding_energy": "The 4 functionals span 0.28 eV (175% of r²SCAN+rVV10's value), and differ in sign.", "top_over_the_free_atom": "The 4 functionals span 0.34 eV (26% of r²SCAN+rVV10's value), and agree on the sign."}, "rates": {"about": "log₁₀ of the passages a second of an atom at the upper landing, by Arrhenius's law with an assumed, and not calculated, attempt frequency of 10¹³ per second. It leaves out getting away on the far side, and the atom's leaving by easier ways.", "at_100_C": {"r²SCAN+rVV10": -6.9, "HSE06+rVV10": -9.6, "rev-vdW-DF2": -7.3, "RPBE": -7.9, "spread_in_decades": 2.7}, "at_400_C": {"r²SCAN+rVV10": 2.0, "HSE06+rVV10": 0.5, "rev-vdW-DF2": 1.8, "RPBE": 1.4, "spread_in_decades": 1.5}}, "landing_from_above": {"height_A": 2.58, "nearest_neighbours_A": {"H": [3.18, 3.21, 3.22, 3.22, 3.23, 3.29], "B": [3.82, 3.95]}, "guest_hirshfeld_moment_muB": 0.0, "guest_bader_charge_e": 0.04, "largest_move_of_a_sheet_atom_A": 0.24, "cell_moment_muB": {"r²SCAN+rVV10": 0.0, "HSE06+rVV10": 0.0, "rev-vdW-DF2": 0.0, "RPBE": 0.0}, "highest_filled_and_lowest_empty_level_from_the_upper_vacuum_eV": {"r²SCAN+rVV10": [-6.11, -1.37], "HSE06+rVV10": [-6.24, -1.26]}}, "top_of_the_path": {"height_A": -0.26, "nearest_neighbours_A": {"H": [2.09, 2.09, 2.21, 2.23, 2.23]}, "guest_hirshfeld_moment_muB": 0.0, "guest_bader_charge_e": 0.13, "largest_move_of_a_sheet_atom_A": 1.45, "cell_moment_muB": {"r²SCAN+rVV10": 0.0, "HSE06+rVV10": 0.0, "rev-vdW-DF2": 0.0, "RPBE": 0.0}, "highest_filled_and_lowest_empty_level_from_the_upper_vacuum_eV": {"r²SCAN+rVV10": [-5.06, -1.99], "HSE06+rVV10": [-5.32, -1.81]}, "energy_of_bending_the_sheet_alone_eV": 0.67}, "path": {"about": "From above to below, in r²SCAN+rVV10. Energies count from the landing from above, and the images' include the smearing's entropy.", "steps": [{"minimum_eV": 0.0, "height_A": 2.58, "nearest_neighbours_A": {"H": [3.18, 3.21, 3.22, 3.22, 3.23, 3.29], "B": [3.82, 3.95]}}, {"hop": "climbed", "top_eV": 1.47, "images_height_A": [2.58, 2.35, 2.21, 1.2, -0.26, -1.46, -2.5, -2.51, -2.58], "images_eV": [0.0, 0.03, 0.17, 0.74, 1.47, 0.86, 0.09, 0.01, 0.0], "images_cell_moment_muB": [0, 0, 0, 0, 0, 0, 0, 0, 0]}, {"minimum_eV": 0.0, "height_A": -2.58, "nearest_neighbours_A": {"H": [3.18, 3.21, 3.22, 3.22, 3.23, 3.29], "B": [3.82, 3.95]}}], "crosses_this_far_from_the_axis_A": 0.1}, "structures": {"about": "Cartesian positions in Å, from r²SCAN+rVV10, of the guest and of 24 of the sheet's atoms about its way.", "cell": [[14.996, 0.0, 0.0], [-7.498, 12.987, 0.0], [0.0, 0.0, 14.0]], "empty": ["B -1.25 3.62 0.00", "N 0.00 2.95 0.00", "B 2.51 -2.89 0.01", "N 2.56 -1.48 0.01", "B 2.53 1.46 0.01", "N 3.75 0.73 0.01", "B 1.25 3.62 0.00", "N 2.51 2.89 0.01", "B 3.76 -0.72 0.01", "N -3.75 0.73 -0.01", "B -2.51 -2.89 -0.01", "N -1.25 -3.62 -0.01", "B -3.76 -0.72 -0.01", "N -2.56 -1.48 -0.02", "B -2.53 1.46 -0.01", "N -2.51 2.89 0.00", "B 0.00 -2.92 0.00", "N 1.25 -3.62 0.00", "H 0.00 -1.73 -0.01", "H -1.69 -0.97 -0.02", "H -1.50 0.86 -0.01", "H 0.00 1.95 0.01", "H 1.50 0.86 0.01", "H 1.69 -0.97 0.02"], "landing_from_above": ["Zn 0.16 0.06 2.53", "B -1.25 3.62 -0.02", "N 0.00 2.95 -0.05", "B 2.51 -2.89 -0.04", "N 2.56 -1.48 -0.07", "B 2.53 1.46 -0.12", "N 3.75 0.73 -0.06", "B 1.25 3.62 -0.04", "N 2.51 2.89 -0.06", "B 3.76 -0.72 -0.05", "N -3.75 0.73 0.01", "B -2.51 -2.89 0.01", "N -1.25 -3.62 0.00", "B -3.76 -0.72 0.02", "N -2.55 -1.48 0.02", "B -2.53 1.46 -0.04", "N -2.51 2.89 -0.01", "B 0.00 -2.92 -0.06", "N 1.25 -3.62 -0.03", "H 0.00 -1.73 -0.14", "H -1.68 -0.97 0.01", "H -1.50 0.86 -0.11", "H 0.00 1.95 -0.07", "H 1.50 0.87 -0.23", "H 1.69 -0.97 -0.10"], "top_of_the_path": ["Zn -0.07 0.04 -0.26", "B -1.25 3.63 0.42", "N 0.02 2.98 0.40", "B 2.52 -2.91 -0.54", "N 2.60 -1.50 -0.77", "B 2.59 1.54 -0.61", "N 3.78 0.74 -0.47", "B 1.26 3.62 0.10", "N 2.50 2.89 -0.14", "B 3.78 -0.72 -0.54", "N -3.77 0.72 0.54", "B -2.50 -2.90 0.09", "N -1.25 -3.61 -0.15", "B -3.77 -0.73 0.41", "N -2.57 -1.51 0.39", "B -2.60 1.50 0.85", "N -2.51 2.90 0.55", "B -0.04 -3.01 -0.61", "N 1.25 -3.64 -0.47", "H -0.11 -1.97 -1.21", "H -1.69 -1.01 0.54", "H -1.69 0.97 1.42", "H 0.03 1.97 0.54", "H 1.66 1.09 -1.21", "H 1.75 -1.01 -0.96"]}, "run_times": ["relaxation with r²SCAN+rVV10 in our DFT code (2 atoms): 4 s on 8 vCPUs (AMD EPYC).", "starting structures, relaxed by the learned potential PET-MAD-S 1.6 (72 atoms): 82 s on 4 vCPUs (AMD EPYC).", "r²SCAN+rVV10 relaxations in our DFT code, with searches for lower electronic states, 10 runs (72 to 73 atoms): 33 to 123 s each on 16 vCPUs (AMD EPYC, Intel Xeon).", "a search for resting places and paths, by the learned potential PET-MAD-S 1.6 (73 atoms): 377 s on 8 vCPUs (Intel Xeon).", "r²SCAN+rVV10 climbing elastic band in our DFT code, with a search for lower electronic states at its top (73 atoms): 221 s on 16 vCPUs (Intel Xeon).", "single points in our DFT code, with searches for lower electronic states, by r²SCAN+rVV10, rev-vdW-DF2, RPBE, 4 runs (1 to 73 atoms): 21 to 95 s each on 16 vCPUs (AMD EPYC).", "HSE06+rVV10 single point in our DFT code, started from r²SCAN+rVV10's, with searches for lower electronic states, 4 runs (1 to 73 atoms): 19 to 29 s each on one H200.", "single points in our DFT code, with searches for lower electronic states, by r²SCAN+rVV10 (72 atoms): 24 s on 16 vCPUs (AMD EPYC).", "r²SCAN+rVV10 relaxation of the solid metal in our DFT code (2 atoms): 8 s on 8 vCPUs (AMD EPYC)."]}